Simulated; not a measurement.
{"material": "amorphous SiO₂/largely crystalline HfO₂ with an oxide layer of 50% Ca and 50% Ta", "family": "dipole layers between amorphous silica and largely crystalline hafnia", "design": {"dopant": "Ta", "codopant": "Ca", "share": 50}, "added_cations_1e14_per_cm2": {"Ca": 3.63, "Ta": 3.63}, "method": "Learned potentials made this structure. NEP89 quenched the two films, and PET-MAD relaxed them, and then, with every mass set to 25 u, melted the middle of the stack at 5000 K, held it at 3200 K for 4.5 ps, cooled it to 1400 K in 9 ps and then to 100 K, and relaxed it. r²SCAN at 500 eV (PAW, Γ point, dipole correction) then relaxed it for up to 12 steps, towards 0.12 eV/Å. Atoms tagged 0 stayed where the potentials put them, and those tagged 2 moved as one body. The undoped stacks' and crystalline oxides' values were calculated beforehand in the DFT code, with the same PAW files. A threshold shift is the vacuum step of a blank, which is the same stack with a layer of HfO₂, less this stack's.", "check_against_measurements": "This method missed its check: for six elements, differences between mean shifts were 0.32 V off, where 0.25 was allowed and predicting no change gives 0.44. That supports a large change's direction, and not its size. The other quantities are unchecked. No measured shift was compared for Ca.", "limits": "There is no silicon channel, gate metal or fixed charge, and the layer was put at the interface by hand. The potentials have no explicit long-range electrostatics. PET-MAD's energies favour large dipoles more than r²SCAN's do, so it probably exaggerates differences between layers. The slab's free faces can set its gap. The melt's height is fixed by an assumed volume for each oxide, which the added thickness mostly repeats.", "note": "This is one small glass. Its step scatters from glass to glass by 0.6 to 1.2 V, depending on the layer, so only the mean of many is a prediction. A state's shares are as the DFT code divides it among the atoms, and another division would give other shares.", "zero_of_the_shifts": "The blank only adds HfO₂ to HfO₂, which should shift nothing, yet its vacuum step lies 0.26 ± 0.05 V from that of the stack with no layer, for an unknown cause. So the zero of these shifts is unsure by about that much, and those from the blank were mostly more negative than the measured ones.", "threshold_shift_of_all_cells_V": {"mean": -0.554, "standard_error": 0.076, "cells": 128, "mean_from_the_stack_with_no_layer": -0.289}, "r2SCAN": {"vacuum_step_hafnia_less_silica_eV": -1.833, "slab_gap_eV": 3.548, "highest_filled_state_shares": {"Si": 0.04, "O": 0.94, "Hf": 0.0, "Ta": 0.0, "Ca": 0.02}, "lowest_empty_state_shares": {"Si": 0.0, "O": 0.35, "Hf": 0.12, "Ta": 0.53, "Ca": 0.0}, "threshold_shift_V": 0.566, "largest_force_left_eV_per_angstrom": 0.539, "dopants": {"Ca": {"effective_coordination_number": 4.66, "oxygen_bond_angstrom": 2.352, "share_of_its_oxygens_on_Si": 0.37, "share_of_its_oxygens_on_Hf": 0.53}, "Ta": {"effective_coordination_number": 5.47, "oxygen_bond_angstrom": 1.96, "share_of_its_oxygens_on_Si": 0.3, "share_of_its_oxygens_on_Hf": 0.55}}, "Si_O_Si_bridges": 44, "oxygens_on_one_Si": 8, "O_O_bonds": 0}, "structure_from_the_learned_potentials": {"cell_angstrom": [10.5, 10.5, 29.0], "elements": "Si O Si O O O O O O Si O O Si O O O Si O O O Si O O O Si O O O O O Si O Si Si Si Si Si Si O O O O O Si Si O O O Si O O Si O Si Si O O Si O Si O O O O Si O O O O O Si O O O O Hf O O O O Hf O O Hf O Hf Hf O O O O O Hf O Hf O Hf O Hf Hf Hf O Hf O Hf O Hf O Hf O O Hf O O Hf O Hf O O O O O O Hf Hf Hf Hf O O O O Hf O O O O O O O O O Hf O O Ta O O O Ca O O Ca O Ca O O O O Ta O O Ta Ta O O Ca", "tags": "1101011001111011100000001111101011110001110010010010100110011011100100011222211212221212111121121112121222112221121122111211122112222222111122121111111111111111111111", "positions_angstrom": [[8.61, 1.509, 11.447], [5.55, 10.113, 12.268], [9.562, 9.841, 6.404], [10.349, 7.057, 11.439], [8.583, 8.67, 5.796], [10.148, 1.941, 11.591], [2.952, 0.818, 12.527], [3.155, 3.699, 7.959], [9.185, 4.072, 5.699], [4.114, 6.571, 10.691], [2.967, 9.997, 10.327], [0.763, 9.568, 11.614], [7.984, 8.032, 9.528], [2.905, 9.26, 7.692], [4.034, 7.786, 9.593], [6.123, 3.137, 10.268], [2.836, 8.792, 9.233], [1.441, 1.63, 7.395], [7.373, 2.01, 5.879], [2.531, 6.176, 7.409], [7.741, 3.559, 6.33], [5.068, 5.57, 7.689], [2.299, 7.861, 5.468], [6.284, 1.317, 8.15], [2.337, 9.953, 11.826], [1.258, 2.924, 9.69], [9.414, 8.824, 9.722], [6.034, 4.451, 12.807], [4.603, 0.331, 14.59], [8.574, 0.166, 7.421], [7.007, 9.439, 11.955], [7.752, 3.458, 7.986], [3.279, 7.413, 13.321], [7.045, 2.454, 9.08], [6.181, 3.131, 11.921], [4.557, 0.672, 12.987], [7.122, 0.737, 6.894], [2.515, 6.272, 5.791], [0.587, 4.054, 7.415], [2.953, 8.949, 12.932], [7.696, 2.583, 12.315], [3.57, 5.311, 9.837], [2.121, 0.061, 5.491], [1.067, 1.28, 5.826], [9.225, 5.888, 11.144], [4.037, 5.784, 5.315], [10.129, 0.573, 5.492], [1.414, 8.076, 9.546], [3.575, 5.255, 8.243], [0.416, 9.106, 6.916], [8.195, 1.665, 9.897], [7.108, 8.424, 6.495], [9.878, 4.474, 10.712], [5.492, 5.781, 6.128], [1.964, 9.177, 6.366], [6.941, 8.842, 10.46], [5.596, 6.508, 11.249], [1.657, 3.068, 8.131], [7.347, 8.009, 8.054], [0.493, 3.312, 11.085], [8.289, 6.493, 9.946], [6.373, 9.893, 6.336], [3.039, 6.648, 11.914], [1.394, 3.689, 12.312], [0.218, 8.388, 10.589], [0.985, 2.749, 5.117], [1.237, 5.369, 5.243], [5.09, 2.138, 12.594], [6.233, 7.219, 5.862], [6.572, 4.59, 5.802], [0.334, 4.105, 5.814], [7.332, 8.247, 13.02], [7.061, 6.028, 14.753], [2.332, 8.18, 22.063], [0.569, 3.247, 23.878], [4.081, 7.066, 22.349], [5.827, 5.66, 21.864], [0.671, 1.512, 20.202], [4.487, 5.123, 16.126], [7.585, 0.44, 23.815], [7.603, 7.835, 18.34], [4.077, 3.251, 23.876], [0.576, 0.438, 23.821], [4.075, 1.815, 22.351], [3.812, 9.693, 19.754], [0.581, 7.064, 22.356], [9.32, 5.243, 19.773], [7.573, 3.249, 23.874], [7.627, 1.289, 20.122], [7.646, 4.043, 20.113], [9.167, 1.088, 17.95], [3.926, 4.535, 19.507], [9.324, 4.399, 23.451], [9.288, 3.9, 18.117], [7.718, 2.742, 18.524], [2.32, 0.403, 21.866], [9.561, 0.236, 19.737], [2.362, 0.785, 17.895], [5.325, 3.41, 16.577], [2.323, 4.398, 23.451], [5.63, 0.502, 19.71], [5.825, 2.931, 22.056], [2.761, 5.965, 16.205], [4.074, 5.69, 23.817], [0.571, 1.813, 22.349], [4.087, 8.498, 23.878], [10.215, 0.474, 16.176], [0.634, 6.851, 20.199], [5.826, 4.4, 23.445], [7.581, 8.499, 23.876], [5.832, 8.183, 22.054], [0.441, 7.9, 18.361], [0.569, 4.231, 20.088], [9.324, 5.659, 21.87], [2.102, 5.33, 19.777], [6.94, 2.753, 15.773], [9.334, 9.651, 23.447], [9.335, 8.181, 22.062], [0.164, 9.029, 16.79], [0.987, 9.589, 19.548], [9.647, 5.44, 15.373], [0.586, 8.496, 23.883], [1.312, 5.639, 17.786], [5.76, 5.351, 19.721], [0.067, 4.296, 16.535], [7.576, 1.815, 22.345], [5.834, 9.648, 23.446], [7.477, 8.527, 16.565], [9.305, 6.612, 18.167], [5.828, 0.406, 21.864], [7.572, 5.692, 23.823], [7.581, 7.066, 22.35], [4.078, 0.44, 23.819], [2.322, 2.927, 22.066], [9.33, 0.406, 21.859], [2.317, 5.655, 21.868], [6.307, 4.193, 18.112], [5.997, 1.55, 18.035], [4.125, 7.03, 20.199], [3.751, 2.212, 16.165], [0.575, 5.688, 23.828], [2.332, 9.649, 23.451], [9.1, 8.942, 19.172], [9.323, 2.933, 22.058], [3.311, 0.415, 16.163], [3.941, 1.61, 20.216], [6.188, 9.211, 19.079], [8.199, 0.052, 12.017], [8.173, 4.054, 14.262], [4.817, 7.209, 13.759], [5.692, 6.839, 18.213], [1.755, 2.635, 14.11], [2.727, 7.606, 17.842], [6.76, 0.072, 15.92], [2.376, 7.014, 14.594], [8.819, 10.45, 15.075], [8.322, 5.717, 12.463], [1.689, 0.383, 15.268], [2.291, 0.526, 19.738], [4.363, 9.57, 17.05], [1.869, 4.349, 15.601], [4.358, 8.196, 18.628], [6.446, 6.408, 13.076], [10.353, 2.501, 15.634], [7.53, 6.653, 20.177], [8.789, 7.633, 14.998]]}, "structure_after_r2SCAN": {"cell_angstrom": [10.5, 10.5, 29.0], "elements": "Si O Si O O O O O O Si O O Si O O O Si O O O Si O O O Si O O O O O Si O Si Si Si Si Si Si O O O O O Si Si O O O Si O O Si O Si Si O O Si O Si O O O O Si O O O O O Si O O O O Hf O O O O Hf O O Hf O Hf Hf O O O O O Hf O Hf O Hf O Hf Hf Hf O Hf O Hf O Hf O Hf O O Hf O O Hf O Hf O O O O O O Hf Hf Hf Hf O O O O Hf O O O O O O O O O Hf O O Ta O O O Ca O O Ca O Ca O O O O Ta O O Ta Ta O O Ca", "tags": "1101011001111011100000001111101011110001110010010010100110011011100100011222211212221212111121121112121222112221121122111211122112222222111122121111111111111111111111", "positions_angstrom": [[8.656, 1.589, 11.434], [5.614, 10.268, 12.143], [9.562, 9.841, 6.404], [10.355, 7.222, 11.47], [8.583, 8.67, 5.796], [10.17, 2.083, 11.628], [2.995, 0.955, 12.426], [3.155, 3.699, 7.959], [9.185, 4.072, 5.699], [4.141, 6.602, 10.678], [2.998, 10.124, 10.223], [0.786, 9.739, 11.534], [8.031, 8.092, 9.497], [2.905, 9.26, 7.692], [4.08, 7.848, 9.621], [6.138, 3.18, 10.256], [2.878, 8.838, 9.23], [1.441, 1.63, 7.395], [7.373, 2.01, 5.879], [2.531, 6.176, 7.409], [7.741, 3.559, 6.33], [5.068, 5.57, 7.689], [2.299, 7.861, 5.468], [6.284, 1.317, 8.15], [2.368, 10.11, 11.715], [1.246, 2.95, 9.684], [9.456, 8.902, 9.653], [6.084, 4.517, 12.837], [4.664, 0.395, 14.483], [8.574, 0.166, 7.421], [7.059, 9.54, 11.917], [7.752, 3.458, 7.986], [3.294, 7.563, 13.23], [7.047, 2.463, 9.074], [6.208, 3.218, 11.904], [4.592, 0.771, 12.9], [7.122, 0.737, 6.894], [2.515, 6.272, 5.791], [0.587, 4.054, 7.415], [3.029, 9.082, 12.763], [7.713, 2.644, 12.292], [3.582, 5.349, 9.832], [2.121, 0.061, 5.491], [1.067, 1.28, 5.826], [9.28, 6.018, 11.148], [4.037, 5.784, 5.315], [10.129, 0.573, 5.492], [1.465, 8.123, 9.581], [3.575, 5.255, 8.243], [0.416, 9.106, 6.916], [8.227, 1.717, 9.889], [7.108, 8.424, 6.495], [9.944, 4.606, 10.739], [5.492, 5.781, 6.128], [1.964, 9.177, 6.366], [6.998, 8.887, 10.449], [5.622, 6.5, 11.255], [1.657, 3.068, 8.131], [7.347, 8.009, 8.054], [0.537, 3.418, 11.075], [8.36, 6.564, 9.922], [6.373, 9.893, 6.336], [3.06, 6.697, 11.89], [1.498, 3.83, 12.239], [0.246, 8.51, 10.562], [0.985, 2.749, 5.117], [1.237, 5.369, 5.243], [5.106, 2.264, 12.6], [6.233, 7.219, 5.862], [6.572, 4.59, 5.802], [0.334, 4.105, 5.814], [7.326, 8.362, 13.017], [7.041, 6.028, 14.731], [2.285, 8.425, 21.855], [0.522, 3.491, 23.67], [4.034, 7.311, 22.141], [5.779, 5.905, 21.656], [0.631, 1.748, 19.997], [4.47, 5.554, 15.935], [7.538, 0.684, 23.607], [7.57, 8.042, 18.226], [4.03, 3.495, 23.668], [0.528, 0.682, 23.612], [4.028, 2.06, 22.143], [3.756, 9.926, 19.537], [0.534, 7.308, 22.148], [9.194, 5.422, 19.57], [7.526, 3.494, 23.666], [7.586, 1.538, 19.842], [7.488, 4.303, 19.752], [9.148, 1.266, 17.679], [3.818, 4.778, 19.463], [9.276, 4.644, 23.243], [9.25, 4.077, 17.922], [7.601, 2.942, 18.078], [2.272, 0.648, 21.658], [9.513, 0.514, 19.5], [2.535, 1.228, 17.74], [5.366, 3.845, 16.102], [2.276, 4.643, 23.243], [5.618, 0.724, 19.464], [5.778, 3.176, 21.848], [2.689, 6.254, 16.08], [4.026, 5.935, 23.609], [0.524, 2.058, 22.141], [4.04, 8.743, 23.67], [10.183, 0.645, 15.954], [0.637, 7.162, 20.008], [5.779, 4.645, 23.237], [7.533, 8.744, 23.668], [5.784, 8.428, 21.846], [0.384, 8.118, 18.157], [0.475, 4.484, 19.923], [9.277, 5.904, 21.662], [2.004, 5.584, 19.601], [7.223, 3.151, 15.906], [9.287, 9.896, 23.239], [9.287, 8.426, 21.854], [0.064, 9.135, 16.5], [0.98, 9.906, 19.151], [9.725, 5.602, 15.21], [0.538, 8.741, 23.675], [1.216, 5.9, 17.622], [5.668, 5.517, 19.527], [0.095, 4.456, 16.398], [7.529, 2.06, 22.137], [5.787, 9.893, 23.238], [7.48, 8.639, 16.414], [9.241, 6.811, 18.0], [5.781, 0.651, 21.656], [7.525, 5.936, 23.615], [7.534, 7.311, 22.142], [4.03, 0.684, 23.611], [2.275, 3.172, 21.858], [9.282, 0.651, 21.651], [2.27, 5.9, 21.66], [5.914, 4.17, 17.954], [5.999, 1.505, 17.687], [4.077, 7.278, 20.02], [3.896, 2.515, 15.744], [0.528, 5.933, 23.62], [2.285, 9.894, 23.243], [9.087, 9.182, 19.0], [9.276, 3.178, 21.85], [3.398, 0.704, 16.055], [3.951, 1.844, 20.022], [6.139, 9.382, 18.939], [8.281, 0.113, 11.978], [8.345, 4.168, 14.108], [4.824, 7.366, 13.706], [5.666, 7.012, 18.045], [1.892, 2.839, 14.044], [2.686, 7.812, 17.672], [6.711, 0.088, 15.796], [2.296, 7.252, 14.454], [8.761, 10.7, 14.874], [8.342, 5.87, 12.447], [1.777, 0.574, 15.196], [2.288, 0.785, 19.547], [4.326, 9.735, 16.878], [1.927, 4.54, 15.553], [4.333, 8.393, 18.457], [6.45, 6.524, 13.064], [10.404, 2.676, 15.444], [7.493, 6.868, 20.01], [8.87, 7.742, 14.941]]}, "run_times": ["melt and quench of 2 cells with the learned potential PET-MAD, 64 runs (166 atoms): 2,098 to 5,606 s each on 4 vCPUs (AMD EPYC, Intel Xeon).", "r²SCAN relaxation, 128 runs (166 atoms): 123 to 838 s each on 16 vCPUs (AMD EPYC, Intel Xeon).", "HSE06 single point, 4 runs (166 atoms): 647 to 908 s each on 16 vCPUs (AMD EPYC, Intel Xeon)."]}